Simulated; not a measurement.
{"material": "amorphous Al₇₉Ti₂₁ oxide", "nominal_atomic_percent": {"Al": 30.33, "O": 61.61, "Ti": 8.06}, "how_its_cells_were_made": "The learned potential PET-MAD-S 1.6 cooled 6 melts of about 99 atoms (starting temperature 2800 to 3600 K) at 62 to 79 K/ps, with its pressure corrected to DFT's, to 45% of their starting temperature, and then to 300 K in a few ps. VASP, in r²SCAN+rVV10 without spin, then relaxed each glass's atoms and volume at 0 K. Springs kept the hot anions from pairing. So fast a quench leaves more disorder than a real glass has, and the composition may really crystallise or unmix.", "cell": "Number 5 of 6. One cell's values scatter about the glass's.", "atoms_in_the_cell": {"Al": 30, "O": 61, "Ti": 8}, "structure": {"method": "A learned potential's quench, last relaxed in r²SCAN+rVV10 by our DFT code.", "cubic_cell_side_angstrom": 10.357, "positions_angstrom": {"Al": [[7.38, 7.37, 9.57], [8.85, 1.15, 1.26], [6.74, 9.97, 0.72], [3.12, 2.03, 4.05], [10.21, 2.34, 3.88], [3.8, 0.63, 6.95], [3.84, 3.86, 1.28], [3.08, 6.13, 8.87], [2.14, 7.0, 5.62], [9.21, 0.96, 6.65], [10.27, 6.49, 0.37], [1.54, 4.32, 10.33], [0.46, 6.51, 8.0], [2.98, 9.28, 9.58], [10.3, 9.41, 0.34], [5.91, 2.89, 4.88], [4.57, 1.53, 9.64], [5.7, 9.87, 5.0], [6.57, 10.12, 8.05], [5.86, 1.57, 2.54], [4.22, 9.18, 2.59], [6.3, 4.39, 0.0], [6.71, 4.94, 2.74], [1.22, 9.47, 7.53], [9.14, 3.73, 1.11], [6.04, 5.07, 7.68], [2.44, 9.54, 4.49], [8.66, 8.25, 7.06], [5.05, 6.96, 0.49], [8.17, 2.56, 8.64]], "O": [[4.3, 9.05, 4.35], [6.35, 3.29, 3.22], [3.13, 4.82, 2.66], [3.79, 7.64, 9.64], [10.29, 8.12, 7.6], [7.35, 8.51, 8.22], [7.98, 5.35, 4.08], [7.77, 1.0, 7.92], [7.05, 1.4, 1.22], [10.22, 3.75, 4.93], [2.24, 2.92, 0.87], [7.67, 4.65, 1.21], [8.6, 9.91, 0.2], [8.5, 6.8, 6.11], [0.42, 0.59, 1.13], [2.37, 7.58, 3.76], [0.51, 9.45, 3.95], [0.46, 0.66, 7.29], [5.55, 10.13, 2.08], [5.34, 5.26, 1.33], [5.95, 3.9, 6.3], [8.6, 9.7, 6.16], [5.06, 3.02, 0.18], [6.08, 6.5, 6.54], [2.7, 10.08, 2.69], [1.52, 2.0, 3.36], [5.76, 0.14, 9.57], [1.91, 8.72, 5.98], [5.42, 10.17, 6.71], [9.06, 7.77, 3.62], [2.18, 3.49, 6.37], [3.18, 5.02, 10.31], [6.03, 1.15, 4.39], [10.14, 5.17, 7.1], [9.37, 1.17, 4.86], [9.17, 2.74, 7.19], [1.21, 9.14, 9.52], [2.98, 9.81, 7.93], [9.0, 2.51, 10.21], [4.16, 7.57, 1.91], [0.59, 6.42, 4.8], [0.13, 4.86, 1.04], [4.18, 1.94, 8.0], [8.51, 10.35, 2.68], [3.45, 5.83, 5.23], [1.19, 6.16, 9.57], [6.14, 6.07, 9.42], [3.04, 0.75, 5.3], [2.13, 6.51, 7.36], [4.17, 3.14, 4.86], [8.99, 6.75, 9.61], [6.48, 8.12, 0.52], [3.3, 0.45, 0.15], [5.68, 6.1, 3.71], [7.01, 3.88, 8.77], [0.22, 7.9, 1.36], [4.25, 5.07, 7.92], [0.98, 3.56, 8.87], [4.04, 2.09, 2.47], [6.93, 8.68, 4.63], [9.36, 2.57, 2.37]], "Ti": [[6.89, 6.84, 5.03], [0.53, 3.42, 7.21], [9.51, 5.39, 5.22], [3.8, 6.27, 3.34], [8.87, 9.64, 4.2], [3.76, 4.3, 6.27], [0.42, 7.78, 3.3], [2.11, 1.2, 1.56]]}}, "density": {"method": "The volume that VASP's r²SCAN+rVV10 gave after the learned potential's quench.", "known_error": "It was 4% from the measured density (root mean square) in 45 oxide glasses and dense films.", "g_per_cm3": 3.24}, "thermal_conductivity": {"method": "Calculated by the harmonic theory of Allen and Feldman, in r²SCAN+rVV10 without spin, by our plane-wave PAW DFT code. That relaxed the cell's atoms again at its volume, to 0.003 eV/Å, and found its force constants by perturbation theory, at 500 eV and Γ. They were interpolated to 4×4×4 wavevectors, with the long-ranged forces of the Born charges. A mode's diffusivity sums its couplings to the others by the heat flux, and we gave that sum's delta function a Gaussian's standard deviation of 1.5 meV, which is four spacings of the lower half of the modes. The modes have Bose–Einstein statistics, and the structure is frozen at every temperature. Anharmonicity, the long free paths of sound waves, any electrons' heat and a film's interfaces are left out.", "known_error": "It usually reads low, and it failed its check on films. For about 55 bulk oxide glasses at room temperature, it gave a median 0.8 of the measured value, and 0.65 to 1.1 for eight in ten. About a quarter of those were measured as diffusivities, which we multiplied by our own heat capacities. For 19 oxide and nitride films the median was 0.8 too, but that range was 0.5 to 1.6, and it predicted the changes between one laboratory's films no better than assuming none. In–Zn and In–Ga–Zn oxides read 0.45 to 0.75, and no oxide of Hf or Zr could be checked. Other temperatures are nearly unchecked, and the cold values can be much lower still, as Si₃N₄'s was at 100 K.", "at_300_k_w_per_m_k": 1.39, "along_x_y_and_z_at_300_k_w_per_m_k": [1.3, 1.37, 1.5], "by_temperature_w_per_m_k": {"100 K": 0.538, "150 K": 0.851, "200 K": 1.09, "250 K": 1.26, "300 K": 1.39, "400 K": 1.56, "500 K": 1.65, "600 K": 1.71}}, "dielectric_response": {"method": "Perturbation theory in r²SCAN+rVV10 by our DFT code, on a shifted 2×2×2 mesh, with the ions' part from the harmonic modes at Γ. One soft mode can dominate that part in a cell.", "known_error": "These weren't themselves checked against measurements. In 356 oxide cells both constants were a median 2% above those of a method in VASP, whose static constant erred by about 25% against measured oxides. That one was 1.6 to 1.8 times too high for five of nine films with much La or Zr, and only 0.4 to 0.6 of the four highest measured constants, those of Nb₂O₅, SrTa₂O₆, LaLuO₃ and a bismuth borate.", "electronic_dielectric_constant": 3.26, "static_dielectric_constant": 9.95, "mean_born_charges_e": {"Al": 2.88, "O": -1.97, "Ti": 4.23}}, "run_times": ["r²SCAN+rVV10 relaxation, perturbation theory with a field and Allen–Feldman sums in our DFT code (99 atoms): 315 s on 16 vCPUs (AMD EPYC)."]}